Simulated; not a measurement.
{"formula": "C16H6O10Ti2", "space_group": "I4_122", "property": "lattice thermal conductivity", "of": {"temperature_K": 600}, "method": {"name": "the phonons' Boltzmann equation with three-phonon, four-phonon and isotope scattering, and wave-like tunnelling between branches, on forces from r²SCAN+rVV10", "program": "The DFT code, phono3py 4.13 and FourPhonon 1.3, with our own scripts for the force constants", "known_error": "In our tests near 300 K, some in PBEsol, crystals that were too anharmonic for this method or had imaginary modes came out at 0.3 to 4 times the measured value."}, "notes": ["An element's sites are numbered in the order in which the structure lists them.", "Wavevectors q are in the reciprocal axes of the conventional cell. After ≡ comes the shortest equivalent one.", "The remaining notes are on the crystal's structure and ground state.", "The gap in r²SCAN+rVV10 is typically 20 to 30% too narrow, by our tests."], "caution": "Some of these results are doubtful; see the notes after them.", "structure": {"cell": {"a": 15.1, "c": 11.96}, "sites": [["Ti", "8e", 0.1974, 0.8026, 0], ["H", "8c", 0, 0, 0.113], ["H", "16g", 0.0689, 0.6246, 0.8282], ["C", "8c", 0, 0, 0.2034], ["C", "8c", 0, 0, 0.4385], ["C", "16g", 0.0391, 0.569, 0.8711], ["C", "16g", 0.0409, 0.5679, 0.9875], ["C", "16g", 0.0897, 0.6392, 0.0467], ["O", "8f", 0.7569, 0.25, 0.125], ["O", "16g", 0.1025, 0.7108, 0.9933], ["O", "16g", 0.1163, 0.6237, 0.1441]], "relaxed_in": "r²SCAN+rVV10", "starting_structure": "a measured one from the Crystallography Open Database"}, "values": {"conductivity_W_per_m_K": null}, "ground_state": {"method": "r²SCAN+rVV10", "program": "dft", "energy_above_hull_meV_per_atom": 183, "magnetic_order": "none"}, "notes_on_the_results": {"notes": ["The conductivity isn't settled, since the calculation gives its phonons a mean width of 11.1% of their frequencies, which is too wide for the method, whose limit is 8%. That width may be the method's error, since the crystal has stiff bonds, with phonons up to 3209 cm⁻¹, and where such bonds swing, as in a molecular ion, this method can overstate four-phonon scattering. Without four-phonon scattering, whose calculated rates are unsure once they are so high, the mean width would be 2.9%. The fitted force constants give no imaginary phonon.", "The solution itself came to 0.88 W/(m K), as a mean over directions. That and the figures below may be far off, and count as no values. In our tests, crystals that were too anharmonic mostly came out at 0.4 to 0.9 times their measured conductivities, but CuI at 4 times. The force constants were fitted to the forces in 36 randomly displaced supercells, with Born charges found by perturbation theory with r²SCAN.", "By direction, the solution came to 0.60 W/(m K) in the plane of a and b, and 1.43 along c.", "The heat capacity is 1.45 MJ/(m³ K). In displacements as large as classical thermal motion's, the cubic forces are 16% of the harmonic ones. The strongest bonds set that figure, which says little of a loosely held atom. Over all the modes, most of which carry little heat, the phonons' widths are on average 11.1% of their frequencies, and would be 2.9% without four-phonon scattering. Four-phonon collisions make 38% of the scattering of those that carry the heat.", "Half of the heat is carried by phonons below 85 cm⁻¹, and nine tenths below 607, in a spectrum that reaches 3209 and whose widest gap runs from 1639 to 3184. Half is carried by free paths of over 1.3 nm, in modes that hold 2.0% of the heat capacity. Half is carried by phonons that are faster than 2.5 km/s, and half by those that live longer than 0.53 ps. These medians follow whichever modes still carry the heat, so more scattering can raise them. Those figures are of the mean over directions. In the worst one, half of the heat is carried by modes that hold 0.35% of the heat capacity, and the carriers' velocities have a median component that way of 1.6 km/s, and their lifetimes a median of 0.92 ps. In the best, those are 1.2%, 2.7 km/s and 0.45 ps.", "By frequency, in steps of 100 cm⁻¹ from zero, the shares of the heat are 53, 13, 10, 5, 1, 8 and 7%, with 3% above 700. By branch, counted from the lowest at each wavevector, the first 6 carry 8, 17, 7, 2, 3 and 8%, and the other 198 together 55%.", "These are the 8 modes with the largest shares of the heat on this mesh of 90 wavevectors, each with its number of equivalent wavevectors, its frequency, speed and lifetime, and their joint share: branch 2 at q = (0, 0, 1/5), ×2, 25 cm⁻¹, 4.3 km/s, 12 ps, 8.7%; branch 6 at q = (0, 0, 1/5), ×2, 59 cm⁻¹, 9.6 km/s, 1.5 ps, 6.0%; branch 2 at q = (1/3, 0, 0), ×4, 31 cm⁻¹, 3.9 km/s, 2.1 ps, 4.1%; branch 1 at q = (1/3, 1/3, 0), ×4, 12 cm⁻¹, 2.2 km/s, 4.4 ps, 2.2%; branch 85 at q = (1/3, 0, 1/5), ×8, 586 cm⁻¹, 9.8 km/s, 0.19 ps, 2.1%; branch 2 at q = (2/3, 1/3, 0), ×4, 42 cm⁻¹, 3.8 km/s, 1.8 ps, 1.9%; branch 2 at q = (1/3, 0, 1/5), ×8, 38 cm⁻¹, 1.8 km/s, 2.8 ps, 1.9%; branch 3 at q = (1/3, 1/3, 0), ×4, 39 cm⁻¹, 2.6 km/s, 2.4 ps, 1.6%. The modes nearest Γ also stand for the longer waves that the mesh misses, so their shares, and those of the lowest frequencies, depend on the mesh. The four-phonon rates are sampled at random, so the lifetime and share of a mode that is scattered mostly that way can be far off.", "It would be 29% higher without four-phonon scattering, the same with one isotope of each element, and the same by relaxation times, which treat every collision as resisting the flow. Tunnelling between modes gives 75% of it, or 0.66 W/(m K), which is left out of the shares of the heat above. Our own correction for the longest sound waves, which phono3py's mesh samples poorly, gives 2% of the conductivity. In grains of 100 nm, whose walls scatter every phonon, it is 0.87 W/(m K), or 99% as much. That includes 0.66 W/(m K) of tunnelling, which was calculated again with the walls' scattering added to the modes' widths. Of the heat in those grains, tunnelling aside, half is carried below 99 cm⁻¹ and nine tenths below 610, and the lowest three branches carry 29%. With tunnelling, the conductivity within such a grain is 0.60 W/(m K) along a, 0.60 along b and 1.40 along c. Tunnelling isn't calculated again for the mean values without four-phonon scattering and with one isotope of each element, but is held at 0.66 W/(m K).", "By the fitted force constants, the lowest optical mode at Γ is 46 cm⁻¹, moving the atoms mostly perpendicular to c, with 62% of its kinetic energy on C (17% on C3 and 15% on C4) and 30% on O (16% on O3); and the lowest mode of the waves that double the cell, at the zone-boundary point q = (0, 0, 1) ≡ (1, 0, 0), is 15 cm⁻¹, moving the atoms mostly perpendicular to c, with 73% of its kinetic energy on C (24% on C3 and 18% on C4) and 22% on O (13% on O3). Under 40 cm⁻¹ the fit can be off by tens of cm⁻¹, and can hide a weak instability. A mode can be low because its atoms are heavy, so these shares needn't show which atom is held most loosely.", "At 600 K its phonons are strongly damped. Heat then also shifts their frequencies, which is left out, and can change the value by a third or more. The widths and the four-phonon share may be too high, and the conductivity too low, since the crystal has stiff bonds, with phonons up to 3209 cm⁻¹, and where such bonds swing, as in a molecular ion, this method can overstate four-phonon scattering. Hydrogen's zero-point motion is large, and its effect on the force constants is left out. In our test, r²SCAN gave LiH 1.5 times its measured conductivity, and NaH 3 times a pressed pellet's.", "In its harmonic spectrum, by frozen waves, a mode at Γ or on the zone's boundary is too soft, beside the calculation's noise, to be sure of its frequency or that it's real."]}, "run_times": {"this_property": ["Drawing of randomly displaced supercells: 8 s on 4 vCPUs (Intel Xeon).", "r²SCAN+rVV10 single point, 40 runs: from 11 s (204 atoms, 1 k-point) to 2.5 min (340 atoms, 2 k-points) on 16 vCPUs, summing to 31 min.", "r²SCAN DFPT permittivity and Born charges with their ground state (68 atoms, 3×3×3 k-mesh, further k-points of its own for the field's response): 79 s on 16 vCPUs (Intel Xeon).", "phono3py and FourPhonon, phonon Boltzmann transport with three-phonon scattering and randomly sampled four-phonon processes, after a fit of force constants to given forces (68 atoms, 90 three-phonon q-points): 16 min on 16 vCPUs (Intel Xeon).", "Together these used 13 vCPU-hours."]}}